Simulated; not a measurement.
{"title": "A matched pair for the selective deposition of Si: SiCl₄, with no inhibitor, on Cl-terminated SiGe and on SiO₂", "precursor": "SiCl₄ [silicon tetrachloride]", "series": ["Selective deposition: SiCl₄ [silicon tetrachloride], with no inhibitor, on two surfaces. The first is each member in turn, and the second is amorphous SiO₂ with 4.1 OH per nm²", "Selective deposition: each precursor, with no inhibitor, on two surfaces. The first is Si₀.₅Ge₀.₅(100)-(2×1), with one Cl on each dimer atom, and the second is amorphous SiO₂ with 4.1 OH per nm²"], "method": "Plane-wave PAW DFT, on periodic slabs. Learned potentials quenched any glass and proposed the poses and paths, and r²SCAN+rVV10 refined the lowest, so it gives the structures, bond lengths and charges. The other functionals' energies are single points on those structures, with hybrids only where the slab has a gap. A lower pose or path may exist, and only a few sorts of first reaction were searched.", "known_errors": "Such calculations failed our test of whether they predict a measured selectivity. A kinetic rule, which we fixed beforehand, turned their energies into a call of growth on one surface, on the other, or with no selectivity. It was right for 22 of 50 published cases (44%), where always saying “no selectivity” is right for 25. Of the 25 selective cases it got 6 and had 3 backwards, and it called 9 of the other 25 selective. Where all the functionals agreed it was right for 19 of 38. On 24 further cases it got 11, as does that same guess. This tests the slabs, the energies and that rule together, and says nothing of any one energy's accuracy. The simpler comparisons of rates that are given here weren't tested themselves, and neither they nor the methods' agreement should be read as a forecast of whether or where a film grows. Each surface is one small, ideal patch, which is taken to stay as it is. A rate is that of the most reactive site that was found, however scarce, so a face with few such sites can seem as reactive as one with many. Steps, grain boundaries, dirt, later reactions, the precursor's decomposition in the gas and the growth of nuclei are left out, so a ratio of first steps' rates isn't a film's selectivity. This method's transition states missed our check against measurements: r²SCAN+rVV10 put 18 of 19, mostly of small molecules on silicon and metals, lower against the gas than experiments do, and was off by 0.38 eV on average (76% of their mean size, or 3.7 decades in a rate at 250 °C), and rev-vdW-DF2 by 0.30 eV (59%). A second check judged r²SCAN+rVV10's mean errors by pass marks that we fixed beforehand. Its measurements are mostly of small molecules, and its desorptions mostly of weakly bound ones, near 200 K. The 55 free-energy barriers to desorption from metals were 22% off, mostly too high, which passes, but is no better than guessing one value for all (rev-vdW-DF2 was 30% off, mostly too low, and misses). Without Au and Ag r²SCAN+rVV10's error is 32%, which would miss. The 31 on bare oxides and graphite were 18% off, which passes (rev-vdW-DF2 was 29% off, and misses). The 20 prefactors of desorption were 1.5 decades off, mostly too high, which only just passes, but is no better than guessing one value for all. The 16 free-energy barriers to a first reaction on metals were 26% off, mostly too low, which misses (rev-vdW-DF2 was 26% off, mostly too low, and misses). The 14 free-energy barriers to a layer's decomposition on metals were 51% off, mostly too high, which misses, and is no better than guessing one value for all (rev-vdW-DF2 was 50% off, and misses). The worst was four times too high, in a perfect layer that left its fragments no free site, and 3 more layers gave no value. The 10 chances that a precursor reacts at a collision were 4.2 decades off, too high in 8, which misses, and is no better than guessing one value for all (rev-vdW-DF2 was 4.0 decades off, too high in 8, and misses). About half of those references are our estimates from the dose that saturates a face, whereas the calculation is for its best site. The 12 chances that H₂ or CH₄ reacts at a collision with a metal were 1.6 decades off, too high in 12, which passes (rev-vdW-DF2 was 1.0 decades off, too high in 10, and passes). The 43 full layers' densities were 27% off, which misses. On metals the outcome was right for 42 of 43 molecules that react on heating, and 18 of 27 that leave whole, which misses. Another 5 of its slowest cases hadn't ended. No rate was checked for a precursor of Mo, Ru or Hf, on a native oxide, or for any precursor on a layer. The SiO₂ slab isn't in its lowest form. The values here count from the slab as it was prepared, unless they say otherwise.", "definitions": "Energies are electronic ones, in eV, with no zero-point term. A binding energy, a top and a reaction energy count from the surface and the molecule apart, and are negative where they lie lower. A reaction's top is its highest saddle, or what stands in for one, and its products may lie higher still. Its barrier is that top above the whole molecule's bound state, as it's given. No barrier was searched between that state and the gas or a path's start, so the desorption barrier is taken as the binding's size. A reaction's values are those of the site where its path was followed, and its product may lie lower at another. A table of the fastest reaction's rates takes each method's own fastest at each temperature. A star marks what is bound to the surface, and ·H a molecule or ligand that has taken up a hydrogen.", "rates": {"about": "Rates are by transition-state theory, from each named method's energies on r²SCAN+rVV10's structures, with a value for each temperature. The spread is the range of the methods' logarithms. rev-vdW-DF2 and optB88-vdW are close kin, so their agreement shows little. Gases are ideal, with their translation, rigid rotation, symmetry number and spin. Calculated vibrations are r²SCAN+rVV10's harmonic ones, of the whole molecule and of the surface's light atoms that it engages. A small imaginary one counts as real, and any under 50 cm⁻¹ is raised to that. Every site is taken to cover 0.2 nm², to match the calculated one, to ignore its neighbours and to trap each molecule that strikes it while it's empty. Desorption follows from that by detailed balance. “At once” marks a constant over kT/h, about 10¹³ s⁻¹, where this theory fails and no spread is given. A reaction's rate is how fast an unreacted site is converted for good, if that were its only reaction. A product can fall back until its by-product leaves, or until a further step uses it up, which is assumed to take a second. Only the time that a site spends unreacted is counted, so a rate can exceed that step's. The rate includes the wait for a molecule, so it can't exceed the collisions, and methods that all reach that limit may still differ on the barrier. Tunnelling, other conformers and a weakly bound molecule's free gliding are left out, so the spread isn't the whole error. These are single steps on an ideal face, and not rates of growth.", "celsius": [400, 500, 600], "pressures_Pa": {"precursor": 10}}, "surfaces": {"Cl-terminated SiGe": {"is": "Si₀.₅Ge₀.₅(100)-(2×1), with one Cl on each dimer atom", "note": "The alloy is one random arrangement, with each layer half Ge and every dimer Si–Ge, whereas Ge gathers at a real face.", "slab's_band_edges_from_the_vacuum_eV": {"r²SCAN+rVV10": {"highest_filled": -6.31, "lowest_empty": -4.83}, "HSE06-D3(BJ)": {"highest_filled": -6.61, "lowest_empty": -4.71}}}, "SiO₂": {"is": "amorphous SiO₂ with 4.1 OH per nm²", "note": "This is one patch of 1.5 nm² of one glass, whose sites differ from each other and from other patches'. It has strained small rings, and hollows about 5 Å deep.", "its_form_here": "These are the values of another form of the surface, 0.02 eV below the prepared one in r²SCAN+rVV10, to which it relaxed once a molecule was taken off.", "slab's_band_edges_from_the_vacuum_eV": {"r²SCAN+rVV10": {"highest_filled": -7.93, "lowest_empty": -1.73}, "HSE06-D3(BJ)": {"highest_filled": -8.87, "lowest_empty": -1.55}}}}, "precursor_on_the_clean_surfaces": {"Cl-terminated SiGe": {"cell": "1.22 nm², 80 atoms before the gas, 2×2 k-points and 510 eV", "whole_molecule": {"held_by": "no bond or hydrogen bond, going by distances", "shortest_distances_Å": {"its Cl to the face's Cl": 3.62}, "binding_energy_eV": {"r²SCAN+rVV10": -0.29, "rev-vdW-DF2": -0.26, "optB88-vdW": -0.38, "HSE06-D3(BJ)": -0.36, "ωB97M-V": -0.32, "spread": "0.12 eV (41%)"}, "vibrations": "calculated", "desorption": {"log10_rate_constant_per_second": {"r²SCAN+rVV10": ["at once", "at once", "at once"], "rev-vdW-DF2": ["at once", "at once", "at once"], "optB88-vdW": ["at once", "at once", "at once"], "HSE06-D3(BJ)": ["at once", "at once", "at once"], "ωB97M-V": ["at once", "at once", "at once"]}}}, "fastest_reaction_by_r²SCAN+rVV10_at_500_C": {"equation": "SiCl₄ → SiCl₃* + Cl*, opening one of the face's Si–Ge bonds", "doubts": ["Some of these results are doubtful; see the notes after them."], "sort": "scission of its Si–Cl bond", "lengths_at_its_top_Å": {"Si–Cl, parting": 2.19, "Ge–Si, parting": 3.59, "Si–Ge, forming": 2.94, "Cl–Si, forming": 2.42}, "barrier_eV": {"r²SCAN+rVV10": 3.14, "rev-vdW-DF2": 2.82, "optB88-vdW": 2.8, "HSE06-D3(BJ)": 3.11, "spread": "0.34 eV (11%)"}, "top_eV": {"r²SCAN+rVV10": 2.86, "rev-vdW-DF2": 2.56, "optB88-vdW": 2.41, "HSE06-D3(BJ)": 2.76, "spread": "0.45 eV (16%)"}, "reaction_energy_eV": {"r²SCAN+rVV10": 1.36, "rev-vdW-DF2": 1.27, "optB88-vdW": 1.1, "HSE06-D3(BJ)": 1.19, "spread": "0.26 eV (19%)"}, "vibrations": "calculated", "log10_prefactor_per_second_at_500_C": 12.2, "notes_on_the_results": {"doubts": ["By r²SCAN+rVV10 at 500 °C its product mostly falls back, so its rate rests on the assumed further step, and would be higher if that is quicker."]}}, "log10_rate_of_the_fastest_reaction_per_site_per_second": {"r²SCAN+rVV10": [-23.6, -22.2, -21.1], "rev-vdW-DF2": [-23.0, -21.6, -20.6], "optB88-vdW": [-21.7, -20.5, -19.6], "HSE06-D3(BJ)": [-22.4, -21.1, -20.1], "spread": [1.9, 1.7, 1.5]}}, "SiO₂": {"cell": "1.45 nm², 101 atoms before the gas, 1×1 k-points and 540 eV", "whole_molecule": {"held_by": "1 hydrogen bond between its Cl and the face's H", "shortest_distances_Å": {"its Cl to the face's H": 2.3}, "bader_charge_of_the_bound_molecule_e": 0.03, "binding_energy_eV": {"r²SCAN+rVV10": -0.59, "rev-vdW-DF2": -0.54, "optB88-vdW": -0.79, "HSE06-D3(BJ)": -0.75, "ωB97M-V": -0.62, "spread": "0.25 eV (42%)"}, "vibrations": "calculated", "desorption": {"log10_prefactor_per_second_at_500_C": 15.3, "log10_rate_constant_per_second": {"r²SCAN+rVV10": [12.2, 12.6, 12.9], "rev-vdW-DF2": [12.5, 12.9, 13.1], "optB88-vdW": [10.7, 11.3, 11.7], "HSE06-D3(BJ)": [10.9, 11.5, 11.9], "ωB97M-V": [11.9, 12.4, 12.7], "spread": [1.8, 1.6, 1.4]}}}, "fastest_reaction_by_r²SCAN+rVV10_at_500_C": {"equation": "O–H* + SiCl₄ → O–SiCl₃* + HCl", "doubts": ["Some of these results are doubtful; see the notes after them."], "sort": "exchange of its Cl with the face's O–H", "lengths_at_its_top_Å": {"O–H, parting": 1.02, "Si–Cl, parting": 2.8, "H–Cl, forming": 2.19, "Si–O, forming": 1.76}, "barrier_eV": {"r²SCAN+rVV10": 1.0, "rev-vdW-DF2": 1.06, "optB88-vdW": 1.14, "HSE06-D3(BJ)": 1.16, "ωB97M-V": 1.05, "spread": "0.16 eV (16%)"}, "top_eV": {"r²SCAN+rVV10": 0.42, "rev-vdW-DF2": 0.51, "optB88-vdW": 0.36, "HSE06-D3(BJ)": 0.41, "ωB97M-V": 0.43, "spread": "0.15 eV (36%)"}, "desorption_barrier_of_the_by_product_eV": {"r²SCAN+rVV10": 0.32, "rev-vdW-DF2": 0.27, "optB88-vdW": 0.32, "HSE06-D3(BJ)": 0.32, "ωB97M-V": 0.25, "spread": "0.07 eV (22%)"}, "vibrations": "calculated", "log10_prefactor_per_second_at_500_C": 10.6, "notes_on_the_results": {"doubts": ["An approximate top stands in for its transition state, so its rate is rough.", "Its top is a saddle that a separate search of ours found, and wasn't converged again here."]}}, "log10_rate_of_the_fastest_reaction_per_site_per_second": {"r²SCAN+rVV10": [-4.4, -3.9, -3.5], "rev-vdW-DF2": [-5.1, -4.5, -4.1], "optB88-vdW": [-3.9, -3.5, -3.2], "HSE06-D3(BJ)": [-4.3, -3.8, -3.5], "ωB97M-V": [-4.5, -4.0, -3.6], "spread": [1.2, 1.0, 0.9]}}}, "comparison": {"about": "These are calculated steps on ideal slabs, and no forecast of whether or where a film grows, even where the methods agree. A rule that we built on such steps called 22 of 50 published cases of selective deposition rightly (44%), where always saying “no selectivity” gets 25. What follows comes from the same states as the rates above. The precursor's uptake is how often an empty site gains it for at least a second. Where the bound molecule stays that long, every collision is assumed to count, less any that a calculated saddle before that state turns back. Otherwise it's the collisions times the chance of its likeliest reaction that leaves its central atom there. It has a range where a product can fall back or carry that atom off, or where the whole molecule, if it ignored its neighbours, would fill most sites but leaves within a second, as the further step that uses that state up takes a second or no time. Where r²SCAN+rVV10 has a by-product leave within that second, its calculated exit is the further step, and gives no range.", "log10_of_the_precursor's_uptake_on_Cl-terminated SiGe_over_that_on_SiO₂": {"r²SCAN+rVV10": ["-19.3 to -17.0", "-18.3 to -14.6", "-17.5 to -12.7"], "rev-vdW-DF2": ["-17.9 to -14.1", "-17.1 to -12.1", "-16.5 to -10.5"], "optB88-vdW": ["-17.8 to -14.1", "-17.0 to -12.1", "-16.4 to -10.5"], "HSE06-D3(BJ)": ["-18.1 to -16.3", "-17.2 to -14.0", "-16.6 to -12.2"], "spread": [2.9, 2.5, 2.2]}, "at_500_C": "By r²SCAN+rVV10, on Cl-terminated SiGe the precursor is taken up by reacting (SiCl₄ → SiCl₃* + Cl*, opening one of the face's Si–Ge bonds), at under 10^-10 s⁻¹. On SiO₂ the precursor is taken up by reacting (O–H* + SiCl₄ → O–SiCl₃* + HCl), at very roughly 10^-4 s⁻¹. On SiO₂ the top is approximate, so the rate is rough. Its calculated uptake is at least tenfold faster on SiO₂ by all 4 methods. It's under 10^-4 s⁻¹ on both by rev-vdW-DF2."}}